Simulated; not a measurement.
{"formula": "La8CoIrAu2", "space_group": "P2/m", "property": "electric field gradients and quadrupole couplings", "method": {"name": "r²SCAN", "program": "dft", "known_error": "These runs use's own PAW data, which differ from the ground state's."}, "notes": ["The gradients are for atoms at rest. Vzz is the tensor's principal value of largest size. A coupling is the size of eQVzz/h, for the isotope's tabulated quadrupole moment Q (Stone, IAEA, INDC(NDS)-0833, 2021). A site's number counts its element's sites in the structure's order.", "Spin–orbit coupling is left out, which can move the gradients at and beside Ir and Au. In our tests it moved some heavy elements' by next to nothing, and Bi's in Bi₂Se₃ by over half.", "The remaining notes are on the crystal's structure and ground state.", "r²SCAN puts the magnetic metals Cr, Fe and Co too low in energy beside many of their compounds, so one that has been made can seem unstable, most of all where that element is among its competing phases."], "caution": "Some of these results are doubtful; see the notes after them.", "values": {"sites": {"La1": {"Vzz_1e21_V_per_m2": 10.5, "asymmetry": 0.64, "isotope": "139La", "quadrupole_coupling_size_MHz": 52.4, "highest_NQR_line_MHz": 10.7}, "La2": {"Vzz_1e21_V_per_m2": 6.58, "asymmetry": 0.6, "isotope": "139La", "quadrupole_coupling_size_MHz": 32.8, "highest_NQR_line_MHz": 6.76}, "La3": {"Vzz_1e21_V_per_m2": 5.27, "asymmetry": 0.65, "isotope": "139La", "quadrupole_coupling_size_MHz": 26.3, "highest_NQR_line_MHz": 5.38}, "Co": {"Vzz_1e21_V_per_m2": 14.0, "asymmetry": 0.08, "isotope": "59Co", "quadrupole_coupling_size_MHz": 142, "highest_NQR_line_MHz": 30.5}, "Ir": {"Vzz_1e21_V_per_m2": 42.2, "asymmetry": 0.51, "isotope": "191Ir", "quadrupole_coupling_size_MHz": 833, "highest_NQR_line_MHz": 434}, "Au": {"Vzz_1e21_V_per_m2": -23.7, "asymmetry": 0.03, "Vzz_axis": "at 77° to its shortest bond (to La)", "isotope": "197Au", "quadrupole_coupling_size_MHz": 314, "highest_NQR_line_MHz": 157}}}, "structure": {"cell": {"a": 5.686, "b": 9.525, "c": 7.821, "beta": 116}, "sites": [["La", "2m", 0.2046, 0, 0.7775], ["La", "2n", 0.233, 0.5, 0.763], ["La", "4o", 0.2875, 0.2482, 0.2276], ["Co", "1a", 0, 0, 0], ["Ir", "1b", 0, 0.5, 0], ["Au", "2k", 0, 0.249, 0.5]], "relaxed_in": "r²SCAN", "starting_structure": "a calculated one from the Alexandria database"}, "ground_state": {"method": "r²SCAN", "program": "dft", "energy_above_hull_meV_per_atom": 91, "magnetic_order": "none"}, "notes_on_the_results": {"notes": ["By Löwdin's projections in the DFT code, Au's d orbitals hold 9.53 electrons, and dxy + dx²−y² − (dxz + dyz)/2 − dz² is −0.04, with z along the axis of Vzz. These counts move charge from anions to cations, so they compare only between sites with like neighbours, and to about 0.03 electron. A positive imbalance makes Vzz more positive, but uneven p orbitals, which aren't counted, often outweigh it.", "The gradient at Au is less sure than the known error says. Those of linear gold(I) were 11 to 38% too small, and those of square-planar gold(III) up to 1.9 mm/s off, most of all where the measured one is near zero.", "The gradient at Ir is less sure than the known error says.", "At La1, La2, La3, Co and Ir, a coarser mesh of k-points may change the gradient by up to a quarter, or by 0.04 × 10²¹ V/m² where it is small.", "The remaining notes are on the crystal's structure and ground state.", "The crystal's relaxation moved far from the starting structure."]}, "run_times": {"this_property": ["r²SCAN single point with electric field gradients (12 atoms, 528 k-points): 82 s on 16 vCPUs (Intel Xeon).", "r²SCAN single point with electric field gradients on a coarser k-mesh as a check (12 atoms, 240 k-points): 1.9 min on 4 vCPUs (Intel Xeon).", "r²SCAN single point (12 atoms, 240 k-points): 55 s on 16 vCPUs (Intel Xeon).", "Together these used 44 vCPU-minutes."]}}